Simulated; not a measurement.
{"formula": "CuMg2F6", "space_group": "P4_2/mnm", "property": "electronic permittivity and Born charges", "method": {"name": "HSE06 perturbation theory, with the ions held, on the structure from r²SCAN, in its magnetic order and averaged over that order's domains", "program": "dft", "known_error": "In our tests of HSE06 on 15 magnetic insulators, beside four in which it gave no value or didn't finish, the electronic permittivity was typically 6% from the measured one, and no crystal's mean error was much over 10%, except in two compounds of Eu, whose values were 20 and 51% too high."}, "notes": ["The indices and the reflectance, at normal incidence, hold well below the gap and above the vibrations, and the polarisability is by Clausius and Mossotti's relation. A single permittivity is a mean over directions, and the single index and the reflectance follow from the mean electronic permittivity. The principal indices are listed lowest first, and the birefringence is their spread.", "Tensors have x along a and y in the plane of a and b, and a Born tensor is that of the atom at its site's listed position, with a row for each direction of the field. An element's sites are numbered in the structure's order.", "The structure's stability wasn't tested in HSE06.", "The remaining notes are on the crystal's structure and ground state.", "r²SCAN can choose the wrong magnetic order, or give one to a crystal that really has none."], "caution": "Some of these results are doubtful; see the notes after them.", "structure": {"cell": {"a": 4.581, "c": 9.387}, "sites": [["Cu", "2a", 0, 0, 0], ["Mg", "4e", 0, 0, 0.3317], ["F", "4f", 0.2982, 0.2982, 0], ["F", "8j", 0.2996, 0.2996, 0.3282]], "relaxed_in": "r²SCAN", "starting_structure": "a calculated one from the Alexandria database"}, "values": {"electronic_permittivity": 2.1, "refractive_index": 1.45, "principal_refractive_indices": [1.445, 1.445, 1.454], "birefringence": 0.009, "reflectance_below_the_gap": 0.034, "electronic_polarisability_Å3_per_formula_unit": 6.3, "electronic_permittivity_tensor": [[2.09, 0, 0], [0, 2.09, 0], [0, 0, 2.11]], "born_charges_e": [{"site": "Cu", "mean": 2.15, "tensor": [[2.12, 0.19, 0], [0.19, 2.12, 0], [0, 0, 2.19]]}, {"site": "Mg", "mean": 2.08, "tensor": [[2.05, 0.04, 0], [0.04, 2.05, 0], [0, 0, 2.13]]}, {"site": "F1", "mean": -1.05, "tensor": [[-1.11, -0.41, 0], [-0.41, -1.11, 0], [0, 0, -0.94]]}, {"site": "F2", "mean": -1.05, "tensor": [[-1.0, -0.25, -0.08], [-0.25, -1.0, -0.08], [-0.06, -0.06, -1.14]]}]}, "ground_state": {"method": "r²SCAN", "program": "dft", "energy_above_hull_meV_per_atom": 25, "magnetic_order": "antiferromagnetic"}, "notes_on_the_results": {"notes": ["Where the gap without exact exchange is narrow or closed, as it is here, HSE06's electronic permittivity can be far off.", "The remaining notes are on the crystal's structure and ground state.", "Learned potentials relaxed some other structures of this formula and put them higher, and DFT didn't calculate them, so one may still be lower.", "Without a U, the gap in r²SCAN of a compound with moments on an open d shell can be several times too narrow."]}, "run_times": {"this_property": ["HSE06 single point (36 atoms, 24 k-points, spin-polarised): 79 s on 16 vCPUs (AMD EPYC).", "HSE06 DFPT permittivity and Born charges with their ground state (36 atoms, 24 k-points, further k-points of its own for the field's response, spin-polarised): 6.5 min on 32 vCPUs (AMD EPYC).", "Together these used 3.8 vCPU-hours."]}}